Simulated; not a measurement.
{"formula": "ZrAg", "space_group": "P4/nmm", "property": "relaxed structure and ground state", "method": {"name": "r²SCAN0", "program": "dft", "in_general": "The crystal is relaxed with density functional theory in a plane-wave PAW code, using r²SCAN0, a hybrid of r²SCAN with a quarter of exact exchange, with spin. DFT starts from a learned potential's guess (PET-MAD or PET-OMat) where that lies near the starting structure, and from the starting structure too where the guess goes far. A few collinear magnetic orders are tried wherever a moment survives, and the relaxation keeps the starting symmetry unless such an order lowers it. All this is at 0 K, for perfectly ordered crystals, without zero-point energy, spin–orbit coupling, a Hubbard U or long-range dispersion forces. Here r²SCAN relaxes each crystal first and searches its magnetic orders. r²SCAN0 then relaxes it again on a coarser k-mesh, and its energy is corrected to the usual mesh by the change that r²SCAN shows between the two. In HSE06, where we tested it, that leaves an error of about 2 meV per atom in an insulator, and up to 20 in a metal. Where both functionals give a crystal no moments and a gap of over 0.15 eV, and r²SCAN shows that the coarser mesh displaces its structure, that is corrected in the same way."}, "notes": ["r²SCAN0 began from r²SCAN's result, and ran on a coarser k-mesh. Its energy is corrected to the usual mesh by the change that r²SCAN shows between the two, which in a metal leaves it uncertain by 5 to 20 meV per atom."], "values": {"volume_Å3_per_atom": 19.94, "density_g_per_cm3": 8.29, "formation_energy_eV_per_atom": -0.116, "band_gap_eV": 0.0, "magnetic_order": "none"}, "structure": {"origin_choice": 2, "cell": {"a": 3.483, "c": 6.577}, "sites": [["Zr", "2c", 0.25, 0.25, 0.1432], ["Ag", "2c", 0.25, 0.25, 0.6125]], "relaxed_in": "r²SCAN0", "starting_structure": "a measured one from the Crystallography Open Database", "before_relaxation": {"space_group": "P4/nmm", "origin_choice": 2, "cell": {"a": 3.468, "c": 6.603}, "sites": [["Zr", "2c", 0.25, 0.25, 0.145], ["Ag", "2c", 0.25, 0.25, 0.605]]}}, "measured": ["Measured at an unlisted temperature: a = 3.468 Å and c = 6.603 Å (Acta Chemica Scandinavica, 1952; COD 1509569). The relaxed volume is 0.5% larger. In the measured cell, the relaxed fractional coordinates put every atom within 0.05 Å of its measured place."], "notes_on_the_results": {"notes": ["Relaxed ZrAg: space group P4/nmm, 4 atoms in the primitive cell, 19.94 Å³ per atom, 8.29 g/cm³", "Neighbours: Zr has 6 Ag (4 at 2.94, 1 at 3.09 and 1 at 3.49 Å) and 8 Zr (4 at 3.10 and 4 at 3.48 Å). Ag has 4 Ag at 2.87 Å and 6 Zr (4 at 2.94, 1 at 3.09 and 1 at 3.49 Å) [4 more Ag at 3.48 Å].", "Formation energy: −0.116 eV per atom, from ω-Zr (space group P6/mmm; r²SCAN0 puts this form 18 meV per atom lower than hcp Zr) and fcc Ag (space group Fm-3m).", "Magnetism: no moments. No lower state with moments came from a search in r²SCAN.", "r²SCAN had relaxed the crystal to 20.00 Å³ per atom.", "Band gap (r²SCAN0): none, so it is a metal."]}, "run_times": {"this_calculation": ["r²SCAN single point, 6 runs (4 atoms): from 4 s (128 k-points, spin-polarised) to 19 s (2,700 k-points) on 4 vCPUs (AMD EPYC), summing to 50 s.", "r²SCAN relaxation (4 atoms, 486 k-points, 6 steps): 10 s on 4 vCPUs (AMD EPYC).", "r²SCAN relaxation (4 atoms, 2,700 k-points, 5 steps): 14 s on 16 vCPUs (AMD EPYC).", "r²SCAN0 relaxation (4 atoms, 405 k-points, 6 steps): 2.5 min on 16 vCPUs (AMD EPYC).", "Together these used 48 vCPU-minutes."]}}